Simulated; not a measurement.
{"property": "XPS core-level shifts at a defect", "host": "crystalline InGaZnO₄, with Ga and Zn ordered in rows", "formula": "InGaZnO4", "space_group": "P2/m", "defect": "Al on a site of Ga next to Li on a site of Zn", "symbol": "Al_Ga–Li_Zn(-1)", "charge": -1, "series": ["Core-level shifts of Li in crystalline InGaZnO₄, with Ga and Zn ordered in rows", "Core-level shifts of Al in crystalline InGaZnO₄, with Ga and Zn ordered in rows", "Core-level shifts of the host's atoms around a guest on a site of Ga next to Li on a site of Zn in crystalline InGaZnO₄, with Ga and Zn ordered in rows"], "method": "Every value is calculated by DFT, and not measured, in the plane-wave PAW program VASP 6.6.1. The cell has 168 sites, on a lattice from r²SCAN in our DFT code, with one mean-value k-point, a cutoff of 410 eV, a finer grid for the density than usual and the PAW files Al_GW, Ga_d_GW, In_d, Li_GW, O and Zn. The start is the lowest state of this charge in an earlier search of many sites, shapes and spins, in r²SCAN and HSE06. Its relaxation is in the meta-GGA r²SCAN, as a closed shell. That state's bonds, charges and core levels are used to choose at most three atoms, within 5.5 Å of the defect. On that structure, r²SCAN, the screened hybrid HSE06 and the GGA PBEsol give each one's binding energy as the difference of two total energies (ΔSCF), without and with a whole core hole. Its electron leaves the cell, the valence electrons relax, and the atoms and the other core electrons are held. The hole has no spin, and there is no spin–orbit coupling. Such an energy holds a constant of the PAW file, so only its shift is given, from a reference in the same supercell. Our own code aligns each cell with the perfect one by its far atoms' core levels, and takes out the potential of a charged defect's images, as Kumagai and Oba's point charges (Phys. Rev. B 89, 195205) in the crystal's calculated static permittivity. Bader charges are from critic2, with the smooth valence density summed in the whole density's basins, so they can differ from all-electron ones. The warm-ups start from neutral atoms' density, which in a charged cell draws a harmless warning from VASP's mixer (BRMIX).", "definitions": "A positive shift is to a higher binding energy. It's that between two peaks of one sample, with one Fermi level, in the limit of few defects. A defect that moves the Fermi level also moves all the peaks together, which isn't counted. A charged defect's own potential is counted, with no screening by free carriers or by a nearby defect of the other sign. The initial-state part is from the Kohn–Sham core level in the ground state, and the screening part is the rest, which is negative where the electrons screen the hole better than at the reference. The final state is the one that an SCF with a closed shell reached, and there are no satellites, widths or intensities. Few atoms lie beside a dilute defect, so a shift doesn't show that its peak could be seen. A small v is a vacancy.", "lab_check": "This method missed its lab check, whose mark was a mean miss of 25%. On 36 shifts of a host's atom with one or two known bonds changed, r²SCAN's mean miss was 0.63 eV, or 56% of the measured shifts' mean size (59% in HSE06 and 52% in PBEsol). Of the 34 that were measured at 0.3 eV or more, it gave 33 the right sign and 1 almost no shift, but it gave the smaller shift of Si–H in silicon the wrong sign. All are lines of O, C, Si, Ge or As, so no metal's line was checked, and none was measured at a lone defect in a bulk crystal. They are of the same bond at a surface, at an interface or in a film, where its strain, screening and charge differ. Our shift was too large in 13 of the 14 where our defect was charged (mostly O–H), and too small in 15 of the 22 where it was neutral. On 6 shifts between two forms of a guest, mostly in heavily doped or implanted samples, r²SCAN's mean miss was 2.55 eV (89%), with every sign right. Most of that miss is from two shifts in SiO₂ between forms of opposite charge, which it made about 2.5 times too large.", "known_error": "In our tests in r²SCAN, a cell about twice as large moved 35 shifts at 16 charged defects by a mean 0.02 eV (1.5% of their mean size) and at most 0.08, and 12 shifts at 6 neutral ones by a mean 0.04 eV (6%) and at most 0.15, at a deep defect in silicon. A cutoff of 600 eV with harder PAW files for the light elements moved 20 shifts by a mean 0.01 eV (0.7%). Like atoms' core levels in the perfect cells differ by up to 0.04 eV, and mostly by under 0.01, so a shift of under 0.1 eV means little. Searching 61 defects again, with three times the random moves, found a lower state at 7 of their 183 stable charges (4%).", "notes": ["In our tests on a few gas molecules, the frozen core of this PAW file for Al put two Al 2p shifts a mean 0.15 eV (12%) off all-electron ΔSCF's in PySCF."], "lines": [{"line": "Li 1s", "atom": "Li1", "which": "the defect's own Li", "neighbours_in_r²SCAN": "5 O at 1.95 to 2.47 Å", "Bader_charge_in_r²SCAN_e": 0.86, "against": "the line of Li_Zn(-1) in the same crystal", "shift_eV": {"r²SCAN": 0.02, "HSE06": 0.02, "PBEsol": 0.02}, "agreement_between_methods": "The three methods agree that it's within 0.1 eV of zero. They span 0.00 eV.", "parts_in_r²SCAN_eV": {"initial_state": 0.02, "screening": 0.0}, "alignment_and_images_included_in_r²SCAN_eV": 0.0, "reference_sites_in_r²SCAN": [{"neighbours": "5 O at 1.95 to 2.45 Å", "Bader_charge_e": 0.86}]}, {"line": "Al 2p", "atom": "Al2", "which": "the defect's own Al", "neighbours_in_r²SCAN": "5 O at 1.80 to 1.98 Å", "Bader_charge_in_r²SCAN_e": 2.5, "against": "the line of Al_Ga(0) in the same crystal", "shift_eV": {"r²SCAN": -0.47, "HSE06": -0.49, "PBEsol": -0.45}, "agreement_between_methods": "The three methods agree on the sign. They span 0.04 eV, or 9% of their mean size.", "parts_in_r²SCAN_eV": {"initial_state": -0.48, "screening": 0.01}, "alignment_and_images_included_in_r²SCAN_eV": -0.32, "reference_sites_in_r²SCAN": [{"neighbours": "5 O at 1.80 to 2.08 Å", "Bader_charge_e": 2.5}]}, {"line": "O 1s", "atom": "O9", "which": "the O whose bonds the defect changes most, or one of several such, which is on or near a site of its own, 2.0 Å from the nearest part of the defect", "neighbours_in_r²SCAN": "1 Ga at 1.85 Å, 1 Zn at 1.95 Å, 1 Al at 1.98 Å and 1 Li at 1.99 Å", "Bader_charge_in_r²SCAN_e": -1.41, "against": "the line of O on the same kind of site in the perfect crystal", "shift_eV": {"r²SCAN": -0.62, "HSE06": -0.64, "PBEsol": -0.62}, "shift_from_the_mean_line_of_all_its_sites_eV": {"r²SCAN": -0.55, "HSE06": -0.58, "PBEsol": -0.52}, "agreement_between_methods": "The three methods agree on the sign. They span 0.02 eV, or 3% of their mean size.", "parts_in_r²SCAN_eV": {"initial_state": -0.9, "screening": 0.28}, "alignment_and_images_included_in_r²SCAN_eV": -0.33, "reference_sites_in_r²SCAN": [{"is_this_atom's": true, "share": 0.25, "neighbours": "2 Ga at 1.88 to 2.15 Å and 2 Zn at 1.97 to 1.98 Å", "Bader_charge_e": -1.3, "shift_from_the_mean_eV": 0.07}, {"share": 0.25, "neighbours": "2 Ga at 1.89 to 1.90 Å and 2 Zn at 1.99 to 2.34 Å", "Bader_charge_e": -1.3, "shift_from_the_mean_eV": 0.27}, {"share": 0.25, "neighbours": "1 Zn at 1.98 Å and 3 In at 2.15 to 2.17 Å", "Bader_charge_e": -1.28, "shift_from_the_mean_eV": -0.24}, {"share": 0.25, "neighbours": "1 Ga at 1.94 Å and 3 In at 2.21 to 2.23 Å", "Bader_charge_e": -1.3, "shift_from_the_mean_eV": -0.1}]}], "structure_in_r²SCAN": {"shape": "One Li lies on a 5-fold site of Zn, with 5 O at 1.95 to 2.47 Å. One Al lies on a 5-fold site of Ga, with 5 O at 1.80 to 1.98 Å. Those two atoms are 3.14 Å apart.", "largest_force_eV_per_Å": 0.03, "triplet_above_the_closed_shell_at_this_structure_and_k_point_eV": 2.63, "nearest_and_most_shifted_atoms": {"columns": "atom, x, y and z (Å from the defect's middle), Bader charge (e), and initial-state shift (eV; Al 2p, Ga 2p, Li 1s, O 1s and Zn 2p) from its own site in the perfect crystal, or for one of the defect's own atoms from its reference", "rows": ["Li1 -0.022 -0.953 -1.246 +0.86 +0.02", "Al2 0.022 0.954 1.246 +2.50 -0.48", "O3 0.059 -0.850 1.219 -1.44 -0.93", "O4 1.581 1.859 1.079 -1.44 -0.67", "O5 -1.546 1.906 1.156 -1.43 -0.57", "O6 0.012 0.984 3.181 -1.40 -0.57", "O7 -0.050 -0.976 -3.197 -1.29 -0.79", "O8 1.673 -1.869 -0.801 -1.32 -0.79", "O9 0.035 0.966 -0.734 -1.41 -0.90", "O10 -1.738 -1.956 -0.933 -1.32 -0.81", "Ga11 1.609 1.867 -1.122 +1.92 -0.36", "Zn12 -1.635 1.843 -1.224 +1.32 -0.32", "Ga13 1.641 -1.868 1.247 +1.93 -0.47", "Zn14 -1.624 -1.885 1.294 +1.34 -0.42", "Zn15 1.609 -3.777 -1.218 +1.33 -0.33", "Ga16 -1.626 3.791 1.308 +1.93 -0.22"]}, "references": {"Al_Ga(0)": "One Al lies on a 5-fold site of Ga, with 5 O at 1.80 to 2.08 Å.", "Li_Zn(-1)": "One Li lies on a 5-fold site of Zn, with 5 O at 1.95 to 2.45 Å."}, "primitive_cell_Å": ["6.6346 0.0248 0.0275", "-1.6479 2.8543 0.0000", "1.6985 0.9806 8.6074"], "supercell_matrix": [[-2, -3, 1], [0, 3, -1], [-1, -3, -1]], "nearest_image_Å": 13.2}, "run_times": ["r²SCAN relaxation in VASP, with core levels and a triplet's single point, 3 runs (168 atoms): 1,771 to 3,347 s each on 16 vCPUs (AMD EPYC, Intel Xeon).", "r²SCAN relaxation of the perfect cell in VASP, with core levels (168 atoms): 1,183 s on 16 vCPUs (AMD EPYC).", "r²SCAN single point in VASP, and its Bader charges in critic2, 4 runs (168 atoms): 760 to 2,211 s each on 16 vCPUs (AMD EPYC).", "r²SCAN single points without a core hole and with each, in VASP, from a semilocal warm-up, 4 runs (168 atoms): 2,372 to 5,296 s each on 16 vCPUs (AMD EPYC).", "HSE06 single point without a core hole, in VASP, from a semilocal warm-up, 4 runs (168 atoms): 2,619 to 4,202 s each on 16 vCPUs (AMD EPYC).", "HSE06 single point with a core hole, in VASP, from a semilocal warm-up, 9 runs (168 atoms): 2,546 to 5,327 s each on 16 vCPUs (AMD EPYC, Intel Xeon).", "PBEsol single points without a core hole and with each, in VASP, from a semilocal warm-up, 4 runs (168 atoms): 633 to 3,202 s each on 16 vCPUs (AMD EPYC, Intel Xeon).", "PBEsol single point without a core hole, in VASP, from a semilocal warm-up (168 atoms): 293 s on 16 vCPUs (AMD EPYC)."]}